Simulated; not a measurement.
{"material": "amorphous Si₀.₇Ta₀.₃O₂.₁₅ on GaN", "family": "amorphous insulators on GaN and silicon carbide", "design": {"channel": "GaN", "host": "Si", "guest": "Ta", "share": 0.3, "nitrogen": 0}, "what": "one periodic stack of amorphous Si₀.₇Ta₀.₃O₂.₁₅ and GaN(0001), with two interfaces", "formula": "Ga120Ta12H18N120O95Si28", "method": "Quenched from the melt with the learned potential PET-MAD, and partly relaxed in r²SCAN with the channel's inner planes held. The barriers use this stack's line-up, HSE06 edges for the channel, and dielectric-dependent PBE0 edges for the vibrating glass. The channel is two mirrored halves, whose backs are capped with hydrogen and face each other across a gap.", "check_against_measurements": {"summary": "Barriers for holes were compared with 18 photoemission values from three groups, mostly of simple oxides on GaN. A change of insulator within one group's values was 0.63 eV off, against 1.03 eV for predicting no change, but among the metal oxides alone it was hardly better than predicting no change. Barriers for electrons failed the same check (1.6 eV off, no better than no change), and oxynitrides, the interface's own dipole and the other properties are unchecked.", "properties": {"barrier for holes": {"bar": "missed, with an error in a change of 0.63 eV, where 0.5 was allowed and predicting no change gives 1.03", "least_change_taken_as_resolved": "0.65 eV"}}, "failed": {"barrier for electrons": "an error in a change of 1.63 eV, against a bar of 0.50 and 1.60 for predicting no change"}}, "known_limit": "Against 12 measured cases on GaN and SiC, ten of this method's conduction edges were within about 0.8 eV, as often high as low. MgO's was about 3 eV too low, and that of an oxide of Al and Ti 1.5 eV too high. So a change in the barrier for electrons between insulators was no better than predicting none.", "caveats": ["By our own rule, a cell is partly crystallised if its cations' strongest Bragg peak is over half a perfect crystal's. Glassy ones have 0.15 to 0.4 of it, and some lie between.", "The hybrid's gaps of these glasses can miss those of real films by about 2 eV either way. Silica's is 9.9 eV against a measured 8.9 (Afanas'ev and Stesmans, 2000), and MgO's barriers on GaN are 2.3 eV for holes and 0.1 for electrons, against a measured 1.2 and 2.8 (Supardan and colleagues, 2019)."], "against_photoemission": "This very pair wasn't compared. In the check's SiO₂ on GaN, the barrier for holes is within 0.1 eV of the median of 2 series of measurements (whose values span 1.2 eV). This design may miss by another amount.", "quench_ps": 13.8, "partly_crystallised": false, "strongest_bragg_peak_of_the_cations": 0.219, "barriers_ev": {"electrons": 2.858, "holes": 2.021}, "r2scan_gap_at_one_k_point_ev": 2.334, "largest_force_left_ev_angstrom": 0.064, "structure_from_learned_potential": {"lattice_angstrom": [[9.567, 5.524, 0.0], [-9.567, 5.524, 0.0], [0.0, 0.0, 48.163]], "sites_fractional": [["Ga", 0.9967, 0.5088, 0.586], ["Ga", 0.176, 0.8419, 0.5846], ["Ga", 0.9948, 0.011, 0.5835], ["Ga", 0.1682, 0.333, 0.5832], ["Ga", 0.3241, 0.6629, 0.5827], ["Ga", 0.3365, 0.1694, 0.5822], ["Ga", 0.4958, 0.4998, 0.579], ["Ga", 0.6661, 0.8356, 0.5827], ["Ga", 0.5048, 0.0014, 0.5821], ["Ga", 0.6634, 0.3266, 0.5805], ["Ga", 0.8312, 0.6669, 0.5784], ["Ga", 0.8396, 0.1724, 0.5829], ["N", 0.1605, 0.6715, 0.5697], ["N", 0.3401, 0.0056, 0.5687], ["N", 0.1698, 0.168, 0.5691], ["N", 0.33, 0.5006, 0.5682], ["N", 0.4949, 0.8272, 0.5699], ["N", 0.4995, 0.3337, 0.5678], ["N", 0.6655, 0.6673, 0.5686], ["N", 0.8268, 0.0009, 0.5678], ["N", 0.6706, 0.1668, 0.5676], ["N", 0.8287, 0.4988, 0.5691], ["N", 0.0007, 0.84, 0.5727], ["N", 0.0044, 0.3442, 0.5709], ["Ga", 0.1654, 0.667, 0.5293], ["Ga", 0.3349, 0.0011, 0.5287], ["Ga", 0.1676, 0.1675, 0.5288], ["Ga", 0.3318, 0.5, 0.5283], ["Ga", 0.4992, 0.8322, 0.5292], ["Ga", 0.4995, 0.3323, 0.5279], ["Ga", 0.666, 0.6672, 0.5279], ["Ga", 0.8323, 0.0006, 0.5283], ["Ga", 0.6673, 0.166, 0.5282], ["Ga", 0.8333, 0.4986, 0.5283], ["Ga", 0.0021, 0.8361, 0.5293], ["Ga", 0.0006, 0.3352, 0.5298], ["N", 0.0, 0.5, 0.5153], ["N", 0.1667, 0.8333, 0.5153], ["N", 0.0, 0.0, 0.5153], ["N", 0.1667, 0.3333, 0.5153], ["N", 0.3333, 0.6667, 0.5153], ["N", 0.3333, 0.1667, 0.5153], ["N", 0.5, 0.5, 0.5153], ["N", 0.6667, 0.8333, 0.5153], ["N", 0.5, 0.0, 0.5153], ["N", 0.6667, 0.3333, 0.5153], ["N", 0.8333, 0.6667, 0.5153], ["N", 0.8333, 0.1667, 0.5153], ["Ga", 0.0, 0.5, 0.4747], ["Ga", 0.1667, 0.8333, 0.4747], ["Ga", 0.0, 0.0, 0.4747], ["Ga", 0.1667, 0.3333, 0.4747], ["Ga", 0.3333, 0.6667, 0.4747], ["Ga", 0.3333, 0.1667, 0.4747], ["Ga", 0.5, 0.5, 0.4747], ["Ga", 0.6667, 0.8333, 0.4747], ["Ga", 0.5, 0.0, 0.4747], ["Ga", 0.6667, 0.3333, 0.4747], ["Ga", 0.8333, 0.6667, 0.4747], ["Ga", 0.8333, 0.1667, 0.4747], ["N", 0.1667, 0.6667, 0.4614], ["N", 0.3333, 1.0, 0.4614], ["N", 0.1667, 0.1667, 0.4614], ["N", 0.3333, 0.5, 0.4614], ["N", 0.5, 0.8333, 0.4614], ["N", 0.5, 0.3333, 0.4614], ["N", 0.6667, 0.6667, 0.4614], ["N", 0.8333, 1.0, 0.4614], ["N", 0.6667, 0.1667, 0.4614], ["N", 0.8333, 0.5, 0.4614], ["N", 0.0, 0.8333, 0.4614], ["N", 1.0, 0.3333, 0.4614], ["Ga", 0.1667, 0.6667, 0.4208], ["Ga", 0.3333, 1.0, 0.4208], ["Ga", 0.1667, 0.1667, 0.4208], ["Ga", 0.3333, 0.5, 0.4208], ["Ga", 0.5, 0.8333, 0.4208], ["Ga", 0.5, 0.3333, 0.4208], ["Ga", 0.6667, 0.6667, 0.4208], ["Ga", 0.8333, 1.0, 0.4208], ["Ga", 0.6667, 0.1667, 0.4208], ["Ga", 0.8333, 0.5, 0.4208], ["Ga", 0.0, 0.8333, 0.4208], ["Ga", 1.0, 0.3333, 0.4208], ["N", 0.0, 0.5, 0.4075], ["N", 0.1667, 0.8333, 0.4075], ["N", 0.0, 0.0, 0.4075], ["N", 0.1667, 0.3333, 0.4075], ["N", 0.3333, 0.6667, 0.4075], ["N", 0.3333, 0.1667, 0.4075], ["N", 0.5, 0.5, 0.4075], ["N", 0.6667, 0.8333, 0.4075], ["N", 0.5, 0.0, 0.4075], ["N", 0.6667, 0.3333, 0.4075], ["N", 0.8333, 0.6667, 0.4075], ["N", 0.8333, 0.1667, 0.4075], ["Ga", 0.0, 0.5, 0.3669], ["Ga", 0.1667, 0.8333, 0.3669], ["Ga", 0.0, 0.0, 0.3669], ["Ga", 0.1667, 0.3333, 0.3669], ["Ga", 0.3333, 0.6667, 0.3669], ["Ga", 0.3333, 0.1667, 0.3669], ["Ga", 0.5, 0.5, 0.3669], ["Ga", 0.6667, 0.8333, 0.3669], ["Ga", 0.5, 0.0, 0.3669], ["Ga", 0.6667, 0.3333, 0.3669], ["Ga", 0.8333, 0.6667, 0.3669], ["Ga", 0.8333, 0.1667, 0.3669], ["N", 0.1667, 0.6667, 0.3536], ["N", 0.3333, 1.0, 0.3536], ["N", 0.1667, 0.1667, 0.3536], ["N", 0.3333, 0.5, 0.3536], ["N", 0.5, 0.8333, 0.3536], ["N", 0.5, 0.3333, 0.3536], ["N", 0.6667, 0.6667, 0.3536], ["N", 0.8333, 1.0, 0.3536], ["N", 0.6667, 0.1667, 0.3536], ["N", 0.8333, 0.5, 0.3536], ["N", 0.0, 0.8333, 0.3536], ["N", 1.0, 0.3333, 0.3536], ["H", 0.3333, 1.0, 0.3324], ["H", 0.1667, 0.1667, 0.3324], ["H", 0.3333, 0.5, 0.3324], ["H", 0.5, 0.8333, 0.3324], ["H", 0.6667, 0.6667, 0.3324], ["H", 0.6667, 0.1667, 0.3324], ["H", 0.8333, 0.5, 0.3324], ["H", 0.0, 0.8333, 0.3324], ["H", 1.0, 0.3333, 0.3324], ["Ga", 0.9968, 0.4997, 0.0005], ["Ga", 0.1681, 0.8316, 0.002], ["Ga", 0.0099, 0.0032, 0.9977], ["Ga", 0.166, 0.3376, 0.9994], ["Ga", 0.3285, 0.6646, 0.998], ["Ga", 0.3385, 0.1728, 0.0035], ["Ga", 0.5002, 0.503, 0.0009], ["Ga", 0.6717, 0.8325, 0.9973], ["Ga", 0.4966, 0.0036, 0.0016], ["Ga", 0.6703, 0.3343, 0.0024], ["Ga", 0.836, 0.6674, 0.0019], ["Ga", 0.8273, 0.1618, 0.0007], ["N", 0.1667, 0.6647, 0.0144], ["N", 0.3323, 0.0023, 0.0151], ["N", 0.1679, 0.172, 0.0132], ["N", 0.3336, 0.5032, 0.0133], ["N", 0.5007, 0.8333, 0.0102], ["N", 0.5061, 0.3397, 0.0145], ["N", 0.6688, 0.6707, 0.0137], ["N", 0.8387, 0.0002, 0.011], ["N", 0.6656, 0.1624, 0.0149], ["N", 0.8346, 0.5013, 0.0147], ["N", 0.0027, 0.8364, 0.0131], ["N", 0.9931, 0.328, 0.013], ["Ga", 0.1671, 0.666, 0.0542], ["Ga", 0.3332, 0.0, 0.0549], ["Ga", 0.1658, 0.1674, 0.0537], ["Ga", 0.3332, 0.5007, 0.0537], ["Ga", 0.5, 0.8323, 0.0527], ["Ga", 0.5014, 0.335, 0.0546], ["Ga", 0.6669, 0.6676, 0.0539], ["Ga", 0.8343, 0.9997, 0.053], ["Ga", 0.6669, 0.166, 0.0549], ["Ga", 0.8342, 0.5004, 0.0546], ["Ga", 0.0006, 0.8343, 0.0538], ["Ga", 0.9992, 0.3327, 0.0536], ["N", 0.0, 0.5, 0.0672], ["N", 0.1667, 0.8333, 0.0672], ["N", 0.0, 0.0, 0.0672], ["N", 0.1667, 0.3333, 0.0672], ["N", 0.3333, 0.6667, 0.0672], ["N", 0.3333, 0.1667, 0.0672], ["N", 0.5, 0.5, 0.0672], ["N", 0.6667, 0.8333, 0.0672], ["N", 0.5, 0.0, 0.0672], ["N", 0.6667, 0.3333, 0.0672], ["N", 0.8333, 0.6667, 0.0672], ["N", 0.8333, 0.1667, 0.0672], ["Ga", 0.0, 0.5, 0.1078], ["Ga", 0.1667, 0.8333, 0.1078], ["Ga", 0.0, 0.0, 0.1078], ["Ga", 0.1667, 0.3333, 0.1078], ["Ga", 0.3333, 0.6667, 0.1078], ["Ga", 0.3333, 0.1667, 0.1078], ["Ga", 0.5, 0.5, 0.1078], ["Ga", 0.6667, 0.8333, 0.1078], ["Ga", 0.5, 0.0, 0.1078], ["Ga", 0.6667, 0.3333, 0.1078], ["Ga", 0.8333, 0.6667, 0.1078], ["Ga", 0.8333, 0.1667, 0.1078], ["N", 0.1667, 0.6667, 0.1211], ["N", 0.3333, 1.0, 0.1211], ["N", 0.1667, 0.1667, 0.1211], ["N", 0.3333, 0.5, 0.1211], ["N", 0.5, 0.8333, 0.1211], ["N", 0.5, 0.3333, 0.1211], ["N", 0.6667, 0.6667, 0.1211], ["N", 0.8333, 1.0, 0.1211], ["N", 0.6667, 0.1667, 0.1211], ["N", 0.8333, 0.5, 0.1211], ["N", 0.0, 0.8333, 0.1211], ["N", 1.0, 0.3333, 0.1211], ["Ga", 0.1667, 0.6667, 0.1618], ["Ga", 0.3333, 1.0, 0.1618], ["Ga", 0.1667, 0.1667, 0.1618], ["Ga", 0.3333, 0.5, 0.1618], ["Ga", 0.5, 0.8333, 0.1618], ["Ga", 0.5, 0.3333, 0.1618], ["Ga", 0.6667, 0.6667, 0.1618], ["Ga", 0.8333, 1.0, 0.1618], ["Ga", 0.6667, 0.1667, 0.1618], ["Ga", 0.8333, 0.5, 0.1618], ["Ga", 0.0, 0.8333, 0.1618], ["Ga", 1.0, 0.3333, 0.1618], ["N", 0.0, 0.5, 0.1751], ["N", 0.1667, 0.8333, 0.1751], ["N", 0.0, 0.0, 0.1751], ["N", 0.1667, 0.3333, 0.1751], ["N", 0.3333, 0.6667, 0.1751], ["N", 0.3333, 0.1667, 0.1751], ["N", 0.5, 0.5, 0.1751], ["N", 0.6667, 0.8333, 0.1751], ["N", 0.5, 0.0, 0.1751], ["N", 0.6667, 0.3333, 0.1751], ["N", 0.8333, 0.6667, 0.1751], ["N", 0.8333, 0.1667, 0.1751], ["Ga", 0.0, 0.5, 0.2157], ["Ga", 0.1667, 0.8333, 0.2157], ["Ga", 0.0, 0.0, 0.2157], ["Ga", 0.1667, 0.3333, 0.2157], ["Ga", 0.3333, 0.6667, 0.2157], ["Ga", 0.3333, 0.1667, 0.2157], ["Ga", 0.5, 0.5, 0.2157], ["Ga", 0.6667, 0.8333, 0.2157], ["Ga", 0.5, 0.0, 0.2157], ["Ga", 0.6667, 0.3333, 0.2157], ["Ga", 0.8333, 0.6667, 0.2157], ["Ga", 0.8333, 0.1667, 0.2157], ["N", 0.1667, 0.6667, 0.229], ["N", 0.3333, 1.0, 0.229], ["N", 0.1667, 0.1667, 0.229], ["N", 0.3333, 0.5, 0.229], ["N", 0.5, 0.8333, 0.229], ["N", 0.5, 0.3333, 0.229], ["N", 0.6667, 0.6667, 0.229], ["N", 0.8333, 1.0, 0.229], ["N", 0.6667, 0.1667, 0.229], ["N", 0.8333, 0.5, 0.229], ["N", 0.0, 0.8333, 0.229], ["N", 1.0, 0.3333, 0.229], ["H", 0.3333, 1.0, 0.2502], ["H", 0.1667, 0.1667, 0.2502], ["H", 0.3333, 0.5, 0.2502], ["H", 0.5, 0.8333, 0.2502], ["H", 0.6667, 0.6667, 0.2502], ["H", 0.6667, 0.1667, 0.2502], ["H", 0.8333, 0.5, 0.2502], ["H", 0.0, 0.8333, 0.2502], ["H", 1.0, 0.3333, 0.2502], ["O", 0.8308, 0.2939, 0.8114], ["O", 0.57, 0.8038, 0.6621], ["O", 0.6795, 0.4124, 0.7931], ["O", 0.8851, 0.831, 0.8196], ["O", 0.3456, 0.543, 0.6626], ["O", 0.3114, 0.0408, 0.669], ["Si", 0.1115, 0.4069, 0.7678], ["O", 0.1949, 0.2067, 0.7564], ["O", 0.4759, 0.2611, 0.8805], ["O", 0.3021, 0.0024, 0.9223], ["O", 0.367, 0.6203, 0.8741], ["Ta", 0.6765, 0.5938, 0.9416], ["O", 0.9578, 0.5539, 0.6207], ["O", 0.3918, 0.8204, 0.7505], ["O", 0.7011, 0.527, 0.712], ["O", 0.376, 0.7268, 0.7001], ["O", 0.7055, 0.0203, 0.8322], ["O", 0.3205, 0.8601, 0.8001], ["O", 0.871, 0.3777, 0.8919], ["Ta", 0.9883, 0.7792, 0.799], ["O", 0.3129, 0.1217, 0.721], ["Si", 0.2234, 0.4988, 0.6399], ["O", 0.118, 0.1068, 0.8216], ["O", 0.9818, 0.1157, 0.6117], ["O", 0.7781, 0.0485, 0.6508], ["O", 0.458, 0.286, 0.8245], ["O", 0.5172, 0.5338, 0.9632], ["O", 0.2979, 0.5147, 0.8231], ["O", 0.1668, 0.3774, 0.9628], ["O", 0.6804, 0.7565, 0.8608], ["Si", 0.0231, 0.392, 0.8913], ["O", 0.8238, 0.236, 0.6196], ["Si", 0.3931, 0.8559, 0.7182], ["O", 0.7518, 0.976, 0.9065], ["Ta", 0.5403, 0.3786, 0.6373], ["Si", 0.3433, 0.2419, 0.7432], ["O", 0.8109, 0.1863, 0.7055], ["Si", 0.876, 0.5642, 0.6473], ["O", 0.6123, 0.2813, 0.6175], ["O", 0.5175, 0.8911, 0.8757], ["Si", 0.9849, 0.8718, 0.6665], ["Si", 0.5396, 0.4773, 0.704], ["O", 0.439, 0.2525, 0.7697], ["O", 0.0299, 0.2466, 0.8935], ["Si", 0.2902, 0.8938, 0.8312], ["O", 0.3591, 0.2034, 0.9658], ["Ta", 0.0231, 0.9622, 0.8515], ["O", 0.6324, 0.2716, 0.7088], ["Si", 0.2367, 0.9943, 0.6996], ["O", 0.5422, 0.6214, 0.699], ["Ta", 0.703, 0.9343, 0.8666], ["O", 0.8936, 0.6371, 0.7734], ["Si", 0.3871, 0.5607, 0.7946], ["O", 0.0663, 0.0207, 0.9602], ["O", 0.4716, 0.7308, 0.7934], ["O", 0.7432, 0.0964, 0.9561], ["Si", 0.763, 0.6874, 0.878], ["O", 0.9606, 0.6086, 0.822], ["O", 0.1481, 0.0851, 0.8792], ["O", 0.2598, 0.8717, 0.7117], ["O", 0.8341, 0.8598, 0.6678], ["O", 0.2456, 0.2553, 0.9184], ["Si", 0.4904, 0.2095, 0.8497], ["O", 0.8021, 0.2153, 0.7598], ["Si", 0.2585, 0.4881, 0.8553], ["O", 0.4884, 0.4946, 0.7931], ["Ta", 0.0647, 0.106, 0.7854], ["Si", 0.2473, 0.0185, 0.6378], ["O", 0.6529, 0.439, 0.9233], ["O", 0.2473, 0.8963, 0.6197], ["O", 0.0708, 0.4217, 0.6548], ["Ta", 0.8751, 0.4737, 0.7956], ["O", 0.8299, 0.6529, 0.9641], ["O", 0.0372, 0.4954, 0.7768], ["Si", 0.6406, 0.1692, 0.9491], ["O", 0.7264, 0.5297, 0.8727], ["O", 0.0139, 0.5036, 0.9634], ["O", 0.2675, 0.6248, 0.6187], ["O", 0.0517, 0.3417, 0.7369], ["Si", 0.6874, 0.9425, 0.9376], ["O", 0.3382, 0.1734, 0.6223], ["Si", 0.6842, 0.1178, 0.6362], ["O", 0.7221, 0.8267, 0.6178], ["Ta", 0.68, 0.3465, 0.8899], ["O", 0.0624, 0.2813, 0.7901], ["O", 0.8294, 0.4536, 0.6732], ["O", 0.5382, 0.9962, 0.7102], ["O", 0.0812, 0.9692, 0.6407], ["O", 0.4725, 0.469, 0.6167], ["O", 0.2745, 0.7715, 0.8513], ["Si", 0.171, 0.2377, 0.8884], ["O", 0.1886, 0.354, 0.6221], ["Si", 0.1463, 0.5017, 0.9499], ["O", 0.5793, 0.0044, 0.7842], ["O", 0.5009, 0.3831, 0.6753], ["Si", 0.5169, 0.3632, 0.7949], ["O", 0.0737, 0.9383, 0.7754], ["O", 0.8821, 0.4356, 0.7262], ["O", 0.7179, 0.7045, 0.9095], ["Si", 0.7672, 0.4297, 0.7048], ["O", 0.103, 0.4624, 0.8621], ["O", 0.2678, 0.3541, 0.866], ["Ta", 0.3415, 0.8647, 0.9389], ["O", 0.7001, 0.3098, 0.9664], ["O", 0.5202, 0.8753, 0.9344], ["O", 0.929, 0.7968, 0.8739], ["Si", 0.4412, 0.852, 0.7821], ["Si", 0.7245, 0.8784, 0.6489], ["O", 0.2908, 0.656, 0.9587], ["O", 0.5646, 0.0008, 0.6176], ["Si", 0.6497, 0.1436, 0.6973], ["Ta", 0.9974, 0.2232, 0.6441], ["O", 0.0575, 0.1667, 0.6716], ["O", 0.2072, 0.8404, 0.9652], ["O", 0.1228, 0.4867, 0.9168], ["O", 0.7117, 0.8412, 0.9589], ["O", 0.399, 0.0436, 0.8436], ["Ta", 0.7659, 0.1158, 0.7958], ["O", 0.2793, 0.5047, 0.7686], ["O", 0.4897, 0.0445, 0.9633], ["O", 0.6296, 0.1537, 0.6641], ["O", 0.7232, 0.5413, 0.6363], ["O", 0.4248, 0.3901, 0.7273], ["Si", 0.8883, 0.2919, 0.7319], ["Si", 0.4572, 0.6744, 0.6805], ["O", 0.962, 0.7175, 0.6609], ["O", 0.9034, 0.0265, 0.8593], ["O", 0.8662, 0.0247, 0.7843], ["O", 0.1375, 0.8818, 0.8298], ["O", 0.2801, 0.7648, 0.9054], ["Ta", 0.2312, 0.1071, 0.9394], ["Si", 0.3598, 0.7617, 0.8774], ["O", 0.6555, 0.2565, 0.8538], ["O", 0.6293, 0.1887, 0.9167], ["O", 0.0708, 0.9309, 0.6952]]}, "structure_after_r2scan": {"lattice_angstrom": [[9.567, 5.524, 0.0], [-9.567, 5.524, 0.0], [0.0, 0.0, 48.163]], "sites_fractional": [["Ga", 0.9958, 0.5065, 0.5855], ["Ga", 0.1762, 0.8396, 0.5844], ["Ga", 0.9953, 0.0082, 0.5829], ["Ga", 0.1675, 0.3303, 0.583], ["Ga", 0.3235, 0.6602, 0.5832], ["Ga", 0.3348, 0.1663, 0.5827], ["Ga", 0.4953, 0.498, 0.5791], ["Ga", 0.6665, 0.8332, 0.5828], ["Ga", 0.5035, 0.9977, 0.5825], ["Ga", 0.6617, 0.3261, 0.5806], ["Ga", 0.8298, 0.6664, 0.5793], ["Ga", 0.8355, 0.1705, 0.5829], ["N", 0.1608, 0.6689, 0.5698], ["N", 0.3401, 0.0039, 0.5687], ["N", 0.1695, 0.1665, 0.5688], ["N", 0.3292, 0.4985, 0.5684], ["N", 0.4945, 0.8244, 0.5701], ["N", 0.4974, 0.3314, 0.5679], ["N", 0.6645, 0.6653, 0.5684], ["N", 0.8269, 0.0008, 0.5681], ["N", 0.6681, 0.1654, 0.5679], ["N", 0.828, 0.4985, 0.5692], ["N", 0.0008, 0.8377, 0.5725], ["N", 0.0024, 0.3407, 0.5711], ["Ga", 0.1656, 0.6669, 0.5294], ["Ga", 0.335, 0.0012, 0.5288], ["Ga", 0.1679, 0.1674, 0.5288], ["Ga", 0.3319, 0.4999, 0.5284], ["Ga", 0.499, 0.8318, 0.5293], ["Ga", 0.4991, 0.332, 0.5281], ["Ga", 0.6661, 0.6669, 0.5279], ["Ga", 0.8322, 0.0006, 0.5285], ["Ga", 0.6668, 0.1658, 0.5283], ["Ga", 0.8331, 0.4989, 0.5285], ["Ga", 0.0018, 0.8354, 0.5294], ["Ga", 0.0004, 0.3348, 0.5298], ["N", 0.0, 0.5, 0.5153], ["N", 0.1667, 0.8333, 0.5153], ["N", 0.0, 0.0, 0.5153], ["N", 0.1667, 0.3333, 0.5153], ["N", 0.3333, 0.6667, 0.5153], ["N", 0.3333, 0.1667, 0.5153], ["N", 0.5, 0.5, 0.5153], ["N", 0.6667, 0.8333, 0.5153], ["N", 0.5, 0.0, 0.5153], ["N", 0.6667, 0.3333, 0.5153], ["N", 0.8333, 0.6667, 0.5153], ["N", 0.8333, 0.1667, 0.5153], ["Ga", 0.0, 0.5, 0.4747], ["Ga", 0.1667, 0.8333, 0.4747], ["Ga", 0.0, 0.0, 0.4747], ["Ga", 0.1667, 0.3333, 0.4747], ["Ga", 0.3333, 0.6667, 0.4747], ["Ga", 0.3333, 0.1667, 0.4747], ["Ga", 0.5, 0.5, 0.4747], ["Ga", 0.6667, 0.8333, 0.4747], ["Ga", 0.5, 0.0, 0.4747], ["Ga", 0.6667, 0.3333, 0.4747], ["Ga", 0.8333, 0.6667, 0.4747], ["Ga", 0.8333, 0.1667, 0.4747], ["N", 0.1667, 0.6667, 0.4614], ["N", 0.3333, 1.0, 0.4614], ["N", 0.1667, 0.1667, 0.4614], ["N", 0.3333, 0.5, 0.4614], ["N", 0.5, 0.8333, 0.4614], ["N", 0.5, 0.3333, 0.4614], ["N", 0.6667, 0.6667, 0.4614], ["N", 0.8333, 1.0, 0.4614], ["N", 0.6667, 0.1667, 0.4614], ["N", 0.8333, 0.5, 0.4614], ["N", 0.0, 0.8333, 0.4614], ["N", 1.0, 0.3333, 0.4614], ["Ga", 0.1667, 0.6667, 0.4208], ["Ga", 0.3333, 1.0, 0.4208], ["Ga", 0.1667, 0.1667, 0.4208], ["Ga", 0.3333, 0.5, 0.4208], ["Ga", 0.5, 0.8333, 0.4208], ["Ga", 0.5, 0.3333, 0.4208], ["Ga", 0.6667, 0.6667, 0.4208], ["Ga", 0.8333, 1.0, 0.4208], ["Ga", 0.6667, 0.1667, 0.4208], ["Ga", 0.8333, 0.5, 0.4208], ["Ga", 0.0, 0.8333, 0.4208], ["Ga", 1.0, 0.3333, 0.4208], ["N", 0.0, 0.5, 0.4075], ["N", 0.1667, 0.8333, 0.4075], ["N", 0.0, 0.0, 0.4075], ["N", 0.1667, 0.3333, 0.4075], ["N", 0.3333, 0.6667, 0.4075], ["N", 0.3333, 0.1667, 0.4075], ["N", 0.5, 0.5, 0.4075], ["N", 0.6667, 0.8333, 0.4075], ["N", 0.5, 0.0, 0.4075], ["N", 0.6667, 0.3333, 0.4075], ["N", 0.8333, 0.6667, 0.4075], ["N", 0.8333, 0.1667, 0.4075], ["Ga", 0.0, 0.5, 0.3669], ["Ga", 0.1667, 0.8333, 0.3669], ["Ga", 0.0, 0.0, 0.3669], ["Ga", 0.1667, 0.3333, 0.3669], ["Ga", 0.3333, 0.6667, 0.3669], ["Ga", 0.3333, 0.1667, 0.3669], ["Ga", 0.5, 0.5, 0.3669], ["Ga", 0.6667, 0.8333, 0.3669], ["Ga", 0.5, 0.0, 0.3669], ["Ga", 0.6667, 0.3333, 0.3669], ["Ga", 0.8333, 0.6667, 0.3669], ["Ga", 0.8333, 0.1667, 0.3669], ["N", 0.1667, 0.6667, 0.3536], ["N", 0.3333, 1.0, 0.3536], ["N", 0.1667, 0.1667, 0.3536], ["N", 0.3333, 0.5, 0.3536], ["N", 0.5, 0.8333, 0.3536], ["N", 0.5, 0.3333, 0.3536], ["N", 0.6667, 0.6667, 0.3536], ["N", 0.8333, 1.0, 0.3536], ["N", 0.6667, 0.1667, 0.3536], ["N", 0.8333, 0.5, 0.3536], ["N", 0.0, 0.8333, 0.3536], ["N", 1.0, 0.3333, 0.3536], ["H", 0.3333, 1.0, 0.3324], ["H", 0.1667, 0.1667, 0.3324], ["H", 0.3333, 0.5, 0.3324], ["H", 0.5, 0.8333, 0.3324], ["H", 0.6667, 0.6667, 0.3324], ["H", 0.6667, 0.1667, 0.3324], ["H", 0.8333, 0.5, 0.3324], ["H", 0.0, 0.8333, 0.3324], ["H", 1.0, 0.3333, 0.3324], ["Ga", 0.9975, 0.499, 0.0001], ["Ga", 0.1689, 0.8312, 0.0016], ["Ga", 0.01, 0.0017, 0.9976], ["Ga", 0.1664, 0.3366, 0.9995], ["Ga", 0.3286, 0.6632, 0.998], ["Ga", 0.3385, 0.1717, 0.003], ["Ga", 0.501, 0.5025, 0.0005], ["Ga", 0.6725, 0.832, 0.9973], ["Ga", 0.4971, 0.0027, 0.0014], ["Ga", 0.6713, 0.3327, 0.002], ["Ga", 0.836, 0.666, 0.0017], ["Ga", 0.8286, 0.1617, 0.0007], ["N", 0.1673, 0.6643, 0.0142], ["N", 0.3331, 0.0019, 0.0149], ["N", 0.1685, 0.171, 0.0131], ["N", 0.3346, 0.5026, 0.0132], ["N", 0.5012, 0.8324, 0.0101], ["N", 0.5066, 0.3386, 0.0141], ["N", 0.6695, 0.6699, 0.0136], ["N", 0.8393, 0.9996, 0.0111], ["N", 0.6661, 0.1612, 0.015], ["N", 0.8351, 0.5, 0.0146], ["N", 0.003, 0.8349, 0.013], ["N", 0.9943, 0.328, 0.0131], ["Ga", 0.167, 0.666, 0.054], ["Ga", 0.3332, 0.0, 0.0548], ["Ga", 0.166, 0.1673, 0.0536], ["Ga", 0.3334, 0.5007, 0.0536], ["Ga", 0.4999, 0.8322, 0.0526], ["Ga", 0.5014, 0.3349, 0.0543], ["Ga", 0.6669, 0.6673, 0.0538], ["Ga", 0.8345, 0.9997, 0.0529], ["Ga", 0.6669, 0.1659, 0.0548], ["Ga", 0.8342, 0.5003, 0.0544], ["Ga", 0.0006, 0.834, 0.0537], ["Ga", 0.9992, 0.3327, 0.0536], ["N", 0.0, 0.5, 0.0672], ["N", 0.1667, 0.8333, 0.0672], ["N", 0.0, 0.0, 0.0672], ["N", 0.1667, 0.3333, 0.0672], ["N", 0.3333, 0.6667, 0.0672], ["N", 0.3333, 0.1667, 0.0672], ["N", 0.5, 0.5, 0.0672], ["N", 0.6667, 0.8333, 0.0672], ["N", 0.5, 0.0, 0.0672], ["N", 0.6667, 0.3333, 0.0672], ["N", 0.8333, 0.6667, 0.0672], ["N", 0.8333, 0.1667, 0.0672], ["Ga", 0.0, 0.5, 0.1078], ["Ga", 0.1667, 0.8333, 0.1078], ["Ga", 0.0, 0.0, 0.1078], ["Ga", 0.1667, 0.3333, 0.1078], ["Ga", 0.3333, 0.6667, 0.1078], ["Ga", 0.3333, 0.1667, 0.1078], ["Ga", 0.5, 0.5, 0.1078], ["Ga", 0.6667, 0.8333, 0.1078], ["Ga", 0.5, 0.0, 0.1078], ["Ga", 0.6667, 0.3333, 0.1078], ["Ga", 0.8333, 0.6667, 0.1078], ["Ga", 0.8333, 0.1667, 0.1078], ["N", 0.1667, 0.6667, 0.1211], ["N", 0.3333, 1.0, 0.1211], ["N", 0.1667, 0.1667, 0.1211], ["N", 0.3333, 0.5, 0.1211], ["N", 0.5, 0.8333, 0.1211], ["N", 0.5, 0.3333, 0.1211], ["N", 0.6667, 0.6667, 0.1211], ["N", 0.8333, 1.0, 0.1211], ["N", 0.6667, 0.1667, 0.1211], ["N", 0.8333, 0.5, 0.1211], ["N", 0.0, 0.8333, 0.1211], ["N", 1.0, 0.3333, 0.1211], ["Ga", 0.1667, 0.6667, 0.1618], ["Ga", 0.3333, 1.0, 0.1618], ["Ga", 0.1667, 0.1667, 0.1618], ["Ga", 0.3333, 0.5, 0.1618], ["Ga", 0.5, 0.8333, 0.1618], ["Ga", 0.5, 0.3333, 0.1618], ["Ga", 0.6667, 0.6667, 0.1618], ["Ga", 0.8333, 1.0, 0.1618], ["Ga", 0.6667, 0.1667, 0.1618], ["Ga", 0.8333, 0.5, 0.1618], ["Ga", 0.0, 0.8333, 0.1618], ["Ga", 1.0, 0.3333, 0.1618], ["N", 0.0, 0.5, 0.1751], ["N", 0.1667, 0.8333, 0.1751], ["N", 0.0, 0.0, 0.1751], ["N", 0.1667, 0.3333, 0.1751], ["N", 0.3333, 0.6667, 0.1751], ["N", 0.3333, 0.1667, 0.1751], ["N", 0.5, 0.5, 0.1751], ["N", 0.6667, 0.8333, 0.1751], ["N", 0.5, 0.0, 0.1751], ["N", 0.6667, 0.3333, 0.1751], ["N", 0.8333, 0.6667, 0.1751], ["N", 0.8333, 0.1667, 0.1751], ["Ga", 0.0, 0.5, 0.2157], ["Ga", 0.1667, 0.8333, 0.2157], ["Ga", 0.0, 0.0, 0.2157], ["Ga", 0.1667, 0.3333, 0.2157], ["Ga", 0.3333, 0.6667, 0.2157], ["Ga", 0.3333, 0.1667, 0.2157], ["Ga", 0.5, 0.5, 0.2157], ["Ga", 0.6667, 0.8333, 0.2157], ["Ga", 0.5, 0.0, 0.2157], ["Ga", 0.6667, 0.3333, 0.2157], ["Ga", 0.8333, 0.6667, 0.2157], ["Ga", 0.8333, 0.1667, 0.2157], ["N", 0.1667, 0.6667, 0.229], ["N", 0.3333, 1.0, 0.229], ["N", 0.1667, 0.1667, 0.229], ["N", 0.3333, 0.5, 0.229], ["N", 0.5, 0.8333, 0.229], ["N", 0.5, 0.3333, 0.229], ["N", 0.6667, 0.6667, 0.229], ["N", 0.8333, 1.0, 0.229], ["N", 0.6667, 0.1667, 0.229], ["N", 0.8333, 0.5, 0.229], ["N", 0.0, 0.8333, 0.229], ["N", 1.0, 0.3333, 0.229], ["H", 0.3333, 1.0, 0.2502], ["H", 0.1667, 0.1667, 0.2502], ["H", 0.3333, 0.5, 0.2502], ["H", 0.5, 0.8333, 0.2502], ["H", 0.6667, 0.6667, 0.2502], ["H", 0.6667, 0.1667, 0.2502], ["H", 0.8333, 0.5, 0.2502], ["H", 0.0, 0.8333, 0.2502], ["H", 1.0, 0.3333, 0.2502], ["O", 0.8337, 0.2821, 0.8118], ["O", 0.5717, 0.7826, 0.661], ["O", 0.6794, 0.3982, 0.7931], ["O", 0.8866, 0.8204, 0.8191], ["O", 0.3443, 0.529, 0.6627], ["O", 0.3123, 0.0294, 0.6692], ["Si", 0.1135, 0.3962, 0.7678], ["O", 0.1935, 0.1933, 0.7556], ["O", 0.4768, 0.2508, 0.8805], ["O", 0.3056, 0.9961, 0.9211], ["O", 0.3691, 0.6113, 0.8742], ["Ta", 0.6774, 0.587, 0.9413], ["O", 0.9566, 0.5418, 0.621], ["O", 0.3892, 0.8032, 0.7506], ["O", 0.7016, 0.514, 0.7126], ["O", 0.3777, 0.7176, 0.6992], ["O", 0.7058, 0.0086, 0.8316], ["O", 0.3214, 0.8481, 0.8001], ["O", 0.8731, 0.372, 0.8915], ["Ta", 0.9895, 0.7673, 0.7986], ["O", 0.3177, 0.1093, 0.7214], ["Si", 0.2222, 0.4894, 0.64], ["O", 0.118, 0.096, 0.8211], ["O", 0.9881, 0.1025, 0.6132], ["O", 0.7799, 0.0287, 0.6515], ["O", 0.4593, 0.2781, 0.8249], ["O", 0.5178, 0.5282, 0.9628], ["O", 0.3017, 0.5037, 0.8232], ["O", 0.1666, 0.3735, 0.9628], ["O", 0.6795, 0.7477, 0.8606], ["Si", 0.0247, 0.385, 0.891], ["O", 0.8225, 0.2195, 0.6208], ["Si", 0.3931, 0.8424, 0.7184], ["O", 0.7548, 0.9693, 0.9065], ["Ta", 0.5498, 0.3855, 0.6377], ["Si", 0.3436, 0.2282, 0.7435], ["O", 0.812, 0.1726, 0.7059], ["Si", 0.8784, 0.5556, 0.6477], ["O", 0.6155, 0.2856, 0.6179], ["O", 0.5188, 0.8826, 0.8757], ["Si", 0.9883, 0.856, 0.6675], ["Si", 0.5404, 0.4662, 0.7048], ["O", 0.4361, 0.238, 0.7705], ["O", 0.029, 0.2383, 0.8932], ["Si", 0.2912, 0.8837, 0.8311], ["O", 0.3573, 0.1938, 0.9652], ["Ta", 0.0246, 0.953, 0.851], ["O", 0.633, 0.2575, 0.7089], ["Si", 0.2391, 0.9828, 0.6998], ["O", 0.5399, 0.6092, 0.7002], ["Ta", 0.7044, 0.9267, 0.8664], ["O", 0.8926, 0.6244, 0.7733], ["Si", 0.3898, 0.55, 0.7946], ["O", 0.0643, 0.0124, 0.9604], ["O", 0.4738, 0.7204, 0.7936], ["O", 0.7451, 0.0919, 0.9558], ["Si", 0.7632, 0.6796, 0.8777], ["O", 0.9622, 0.5971, 0.8217], ["O", 0.1469, 0.075, 0.8792], ["O", 0.2603, 0.8587, 0.7117], ["O", 0.8342, 0.8371, 0.6679], ["O", 0.2411, 0.244, 0.9189], ["Si", 0.4916, 0.1998, 0.8497], ["O", 0.8033, 0.2115, 0.7599], ["Si", 0.2612, 0.4786, 0.8554], ["O", 0.4916, 0.4846, 0.7926], ["Ta", 0.0643, 0.0936, 0.7848], ["Si", 0.2485, 0.0095, 0.638], ["O", 0.6547, 0.4323, 0.9233], ["O", 0.251, 0.8896, 0.6193], ["O", 0.0702, 0.4095, 0.6551], ["Ta", 0.8758, 0.4607, 0.7955], ["O", 0.8297, 0.646, 0.964], ["O", 0.0395, 0.485, 0.7767], ["Si", 0.6434, 0.165, 0.949], ["O", 0.7243, 0.5211, 0.8723], ["O", 0.0148, 0.5008, 0.9631], ["O", 0.2666, 0.6167, 0.6192], ["O", 0.0528, 0.3307, 0.737], ["Si", 0.6901, 0.9385, 0.9375], ["O", 0.3344, 0.1636, 0.6223], ["Si", 0.6868, 0.0965, 0.6373], ["O", 0.729, 0.8176, 0.6171], ["Ta", 0.6812, 0.3395, 0.8895], ["O", 0.0657, 0.2706, 0.7901], ["O", 0.8179, 0.436, 0.672], ["O", 0.5398, 0.983, 0.7115], ["O", 0.0807, 0.9517, 0.6415], ["O", 0.4777, 0.4713, 0.6171], ["O", 0.2755, 0.7619, 0.8513], ["Si", 0.1697, 0.2276, 0.8886], ["O", 0.1887, 0.3468, 0.6217], ["Si", 0.1467, 0.4974, 0.9497], ["O", 0.579, 0.9932, 0.7834], ["O", 0.5046, 0.3764, 0.6757], ["Si", 0.5176, 0.3518, 0.795], ["O", 0.0761, 0.9272, 0.7752], ["O", 0.8857, 0.4256, 0.7246], ["O", 0.722, 0.6992, 0.9094], ["Si", 0.7654, 0.416, 0.7043], ["O", 0.1059, 0.4543, 0.8619], ["O", 0.2692, 0.3446, 0.8666], ["Ta", 0.3443, 0.8608, 0.9384], ["O", 0.7036, 0.3054, 0.9664], ["O", 0.5226, 0.8707, 0.9344], ["O", 0.9293, 0.7863, 0.8731], ["Si", 0.4417, 0.8397, 0.782], ["Si", 0.7281, 0.8597, 0.6488], ["O", 0.2905, 0.6523, 0.9586], ["O", 0.5671, 0.9902, 0.6173], ["Si", 0.6504, 0.1287, 0.6979], ["Ta", 0.0011, 0.2113, 0.6445], ["O", 0.0609, 0.1547, 0.6718], ["O", 0.2115, 0.843, 0.9649], ["O", 0.1232, 0.4796, 0.9166], ["O", 0.7134, 0.8376, 0.9591], ["O", 0.4007, 0.034, 0.8431], ["Ta", 0.7656, 0.1051, 0.7953], ["O", 0.2815, 0.4942, 0.7687], ["O", 0.4924, 0.0411, 0.9631], ["O", 0.6295, 0.1326, 0.6647], ["O", 0.7319, 0.549, 0.6365], ["O", 0.4263, 0.3771, 0.7279], ["Si", 0.8902, 0.2825, 0.7317], ["Si", 0.457, 0.6601, 0.6805], ["O", 0.9715, 0.7026, 0.6633], ["O", 0.904, 0.0161, 0.8589], ["O", 0.8657, 0.015, 0.7834], ["O", 0.1385, 0.8715, 0.8295], ["O", 0.2825, 0.7563, 0.9054], ["Ta", 0.2283, 0.0943, 0.9392], ["Si", 0.3616, 0.7527, 0.8773], ["O", 0.657, 0.2476, 0.8537], ["O", 0.6324, 0.1826, 0.9165], ["O", 0.0727, 0.9208, 0.6962]]}, "definitions": "The barrier for holes is the channel's valence edge less the insulator's, and that for electrons is the insulator's conduction edge less the channel's. By our own rule, the glass's valence edge passes over one filled level for every 20 anions, which in oxides usually puts it 0.2 to 0.7 eV under the highest, and with nitrogen can put it further. Its conduction edge passes over up to as many empty levels that are spread over fewer than ten atoms.", "run_times": ["r²SCAN and HSE06 on the channel's crystal (4 atoms): 11 s on 16 vCPUs (Intel Xeon).", "melt, quench and vibrations of the glass with PET-MAD, 6 runs (107 atoms): 2,480 to 3,565 s each on 4 vCPUs (AMD EPYC).", "r²SCAN relaxation of the glass in the DFT code, 6 runs (107 atoms): 156 to 542 s each on 16 vCPUs (Intel Xeon).", "levels of the glass in the DFT code, once with HSE06 and twice with dielectric-dependent PBE0, 6 runs (107 atoms): 221 to 719 s each on 16 vCPUs (AMD EPYC, Intel Xeon).", "melt and quench of the insulator on the channel with PET-MAD, 10 runs (303 atoms): 1,310 to 4,990 s each on 16 vCPUs (AMD EPYC).", "r²SCAN relaxation of the stack in the DFT code, 10 runs (393 atoms): 398 to 1,501 s each on 16 vCPUs (AMD EPYC, Intel Xeon)."]}